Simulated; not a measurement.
{"formula": "C32H32N2O2", "space_group": "P-1", "property": "spin–orbit splittings at the band edges", "method": {"name": "r²SCAN with spin–orbit coupling", "program": "dft", "known_error": "In our tests on 11 semiconductors with no atom heavier than tellurium, r²SCAN's split-off energies were typically 5% under the measured ones (in Carrier and Wei, arXiv:cond-mat/0403409), while its gaps are usually too narrow, and its spin splittings have had only one test against measurement (Sakano et al., arXiv:1205.3005)."}, "notes": ["The bands, and so the gap, were made self-consistent with spin–orbit coupling, with no atom moved.", "The crystal has an inversion, which with time reversal keeps every level twofold, so no band's spins are split.", "Coordinates of k are in the reciprocal axes of the conventional cell."], "caution": "The crystal's structure or ground state is in some doubt; see the notes after the results.", "values": {"r²SCAN_gap_without_the_coupling_eV": 1.48, "r²SCAN_gap_with_the_coupling_eV": 1.48, "valence_top_at": "zone-boundary point k = (0, 0.5, 0)", "conduction_bottom_at": "zone-boundary point k = (0.5, 0.5, −0.5)", "valence_spin_splitting_meV": 0, "valence_spin_splitting_coefficient_α_eV_Å": 0, "conduction_spin_splitting_meV": 0, "conduction_spin_splitting_coefficient_α_eV_Å": 0}, "structure": {"cell": {"a": 7.47, "b": 8.405, "c": 10.488, "alpha": 96.59, "beta": 110.34, "gamma": 82.59}, "sites": [["C", "2i", 0.035, 0.1319, 0.4414], ["C", "2i", 0.0637, 0.2685, 0.3768], ["C", "2i", 0.0302, 0.7356, 0.7664], ["C", "2i", 0.0725, 0.9914, 0.6389], ["C", "2i", 0.1078, 0.1194, 0.5824], ["C", "2i", 0.1634, 0.5653, 0.2616], ["C", "2i", 0.1678, 0.3934, 0.4457], ["C", "2i", 0.2188, 0.6993, 0.2254], ["C", "2i", 0.2137, 0.532, 0.3988], ["C", "2i", 0.3051, 0.1837, 0.0039], ["C", "2i", 0.3142, 0.9806, 0.1606], ["C", "2i", 0.3252, 0.807, 0.327], ["C", "2i", 0.3246, 0.6413, 0.4984], ["C", "2i", 0.3671, 0.3426, 0.9859], ["C", "2i", 0.3807, 0.1397, 0.1518], ["C", "2i", 0.3797, 0.776, 0.4644], ["H", "2i", 0.0804, 0.4854, 0.1805], ["H", "2i", 0.1793, 0.719, 0.1186], ["H", "2i", 0.1483, 0.1882, 0.9665], ["H", "2i", 0.1572, 0.9862, 0.12], ["H", "2i", 0.1292, 0.9873, 0.7487], ["H", "2i", 0.1913, 0.2104, 0.6505], ["H", "2i", 0.2301, 0.3871, 0.5554], ["H", "2i", 0.3129, 0.3707, 0.879], ["H", "2i", 0.3549, 0.0865, 0.9414], ["H", "2i", 0.3696, 0.8843, 0.1009], ["H", "2i", 0.3131, 0.4422, 0.0434], ["H", "2i", 0.3292, 0.2335, 0.2158], ["H", "2i", 0.3677, 0.6177, 0.6052], ["H", "2i", 0.4623, 0.8603, 0.5417], ["H", "2i", 0.5232, 0.3402, 1.0218], ["H", "2i", 0.5378, 0.1327, 0.1913], ["O", "2i", 0.3794, 0.943, 0.3006], ["N", "2i", 0.1104, 0.7453, 0.8832]], "relaxed_in": "r²SCAN+rVV10", "starting_structure": "a measured one from the Crystallography Open Database"}, "ground_state": {"method": "r²SCAN+rVV10", "program": "dft", "energy_above_hull_meV_per_atom": 183, "magnetic_order": "none"}, "notes_on_the_results": {"notes": ["Without the coupling, neither edge is a threefold level that lies clear of the other bands, so no split-off energy is given.", "The remaining notes are on the crystal's structure and ground state.", "The crystal's relaxation moved far from the starting structure.", "Its volume ends 7% smaller than in the measured structure from which it began. The calculation leaves out thermal and zero-point expansion.", "In our tests on crystals of molecules, so narrow a gap in r²SCAN+rVV10 was typically 25 to 40% narrower than HSE06's, which may itself be too narrow."]}, "run_times": {"this_property": ["r²SCAN single point, 2 runs (68 atoms): 16 s (75 k-points) and 18 s (18 k-points) on 16 vCPUs.", "r²SCAN single point with band energies, 2 runs (68 atoms, 18 k-points): 17 s (bands at 36 k-points) and 25 s (bands at 78 k-points) on 16 vCPUs (Intel Xeon).", "r²SCAN+SOC single point with band energies (68 atoms, 18 k-points, with a search for the band edges over many further k-points): 39 s on 16 vCPUs (Intel Xeon).", "Together these used 31 vCPU-minutes."]}}